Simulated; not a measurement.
{"formula": "LaSiP3", "space_group": "P2_1/c", "property": "surface energy and band edges", "of": {"face": "(1 0 2)", "termination": "La, with P at 0.17 Å beneath it as cut"}, "method": {"name": "r²SCAN on a slab, with HSE06 for the band edges that are marked so", "program": "dft", "known_error": "In our tests on ten faces, ionisation energies were on average 0.4 eV off in HSE06 and 0.8 in r²SCAN, and up to 1.1 and 1.7 too low (MgO), and seven faces' affinities 0.3 and 0.4 eV off on average, and up to 0.9 and 1.2; the surface energy is untested."}, "notes": ["The band edges given are the crystal's own.", "Broken Si–P and P–P bonds may be left dangling, and a face that rebonds can have a far lower energy and other band edges.", "The surface stress is rough: in our test on one face of a metal, it went from 0.8 to 1.9 N/m with the mesh and the thickness.", "The cut breaks 10.2 La–P (3.01 to 3.69 Å), 2.6 Si–P (2.31 Å) and 1.3 P–P (2.21 Å) bonds per nm², for the two new faces together.", "The slab is bare and stoichiometric. A learned potential (PET-OMat) chose its cut and starting positions, from which r²SCAN relaxed it, with its middle held. A reconstruction may have been missed."], "caution": "Some of these results are doubtful; see the notes after them.", "values": {"surface_energy_J_per_m2": 0.82, "ionisation_energy_eV": 4.53, "electron_affinity_eV": 3.56, "ionisation_energy_hse06_eV": 4.76, "electron_affinity_hse06_eV": 3.49, "work_function_eV": 4.53, "gap_at_face_eV": 0.0, "tensile_surface_stress_averaged_over_directions_N_per_m": 1.4, "outer_atoms_move_out_from_slab_middle_A": {"La": -0.17}}, "structure": {"cell": {"a": 4.359, "b": 12.88, "c": 7.904, "beta": 93.62}, "sites": [["La", "4e", 0.1724, 0.1876, 0.0402], ["Si", "4e", 0.4724, 0.5542, 0.82], ["P", "4e", 0.1601, 0.058, 0.4555], ["P", "4e", 0.3213, 0.7099, 0.7429], ["P", "4e", 0.3321, 0.526, 0.3986]], "relaxed_in": "r²SCAN", "starting_structure": "a calculated one from the Open Quantum Materials Database", "slab": {"atoms": 120, "thickness_A": 17.0, "surface_cell": {"a": 12.13, "b": 12.88, "gamma": 90.0}}}, "ground_state": {"method": "r²SCAN", "program": "dft", "energy_above_hull_meV_per_atom": 5, "magnetic_order": "none"}, "notes_on_the_results": {"notes": ["The face has states of its own at the Fermi level. Moments or a larger reconstruction could open a gap and lower the energy.", "HSE06 was run on a mesh that is coarse for a slab with no gap, so its band edges are less sure.", "Another cut of this face gives 0.8 J/m².", "The remaining notes are on the crystal's structure and ground state.", "The crystal lies 5 meV per atom above another structure of this formula, one from the Materials Project in space group Pna2_1.", "At its size, the gap in r²SCAN is typically 20 to 40% too narrow, by our tests, and can be under half the real one."]}, "run_times": {"this_property": ["The learned potential PET-OMat, first guess at the structure, which DFT may not use (20 atoms): 10 s on 4 vCPUs (AMD EPYC).", "The learned potential PET-OMat, screening and relaxations of candidate slabs, 3 runs (at most 128 atoms): from 39 s (1 face) to 20 min (14 faces) on 16 vCPUs, summing to 22 min.", "r²SCAN relaxation in a fixed cell, 9 runs (cell with vacuum): from 25 s (20 atoms, 18 k-points, 6 steps) to 3.1 min (120 atoms, 4 k-points, 8 steps) on 16 vCPUs (AMD EPYC), summing to 14 min.", "r²SCAN single point, 15 runs: from 10 s (20 atoms, 84 k-points) to 3.5 min (120 atoms, 9 k-points, cell with vacuum) on 16 vCPUs (AMD EPYC), summing to 13 min.", "r²SCAN single point (20 atoms, 12 k-points, cell with vacuum): 36 s on 4 vCPUs (AMD EPYC).", "HSE06 single point with band energies (20 atoms, 54 k-points, bands at 5 k-points): 36 s on 32 vCPUs (AMD EPYC).", "r²SCAN single point with band energies, 2 runs (20 atoms, bands at 1 k-point): 25 s (48 k-points) and 26 s (54 k-points) on 4 vCPUs (AMD EPYC).", "r²SCAN single point with band energies, 3 runs (cell with vacuum): from 80 s (40 atoms, 28 k-points, bands at 35 k-points) to 5.8 min (120 atoms, 9 k-points, bands at 12 k-points) on 16 vCPUs (AMD EPYC), summing to 9.1 min.", "HSE06 single point (80 atoms, 4 k-points, cell with vacuum): 3.5 h on 32 vCPUs (AMD EPYC).", "HSE06 single point, 2 runs (cell with vacuum): 7.7 min (20 atoms, 12 k-points) and 73 min (40 atoms, 8 k-points) on 16 vCPUs (AMD EPYC).", "HSE06 single point, unfinished (80 atoms, 4 k-points, cell with vacuum): 5.0 h on 32 vCPUs (AMD EPYC).", "Together these used 308 vCPU-hours.", "These runs were for 4 cuts of its faces together."]}}